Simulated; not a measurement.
{"formula": "Sr2NbWN5", "space_group": "Cmc2_1", "property": "orbital make-up of the electronic states", "method": {"name": "r²SCAN, with Löwdin's projections of the states", "program": "our DFT code", "known_error": "In our tests on 61 crystals, our DFT code and VASP agreed within 0.05 eV on a centre and 1 point on a share nine times in ten, but another choice of orbitals often changes a share by 10 to 60% of itself, and typically moves a centre by 0.1 eV, or by 0.3 for an early metal's d and 0.7 for a metal's p."}, "notes": ["Our DFT code projects the states on free atoms' orbitals, made orthogonal by Löwdin's method, and our own script averages over energy, so counts and shares are approximate.", "A shell's centre is the mean energy of the middle 80% of its filled states, over all its element's atoms, and its marks are the means around their 10% and 90% points. Its count includes its share of the bonds, so a formally empty shell has one too.", "What a shell has below the lowest energy that is counted, as in the 2s bands of N, O and F, is left out, so its count can be short.", "Energies are from the valence-band top, and states are counted down to −12 eV. A shell may have gaps between its marks, so its centre is a mean and needn't be a level. Weight in a distant band can pull a mark far out, and the centre too.", "The shares of the highest filled and the lowest empty state are means over any states that are degenerate with them. Those within 0.3 eV can differ, since a flatter band nearby can outweigh that state.", "The rest of the states lies in shells that aren't named, such as most elements' outer s, or in no orbital, as between the atoms. Most metals' empty p shells aren't projected on, so their neighbours' counts and shares take in part of that weight.", "The empty d shell of Sr is projected on for the shares, and not for the counts.", "The d shell of Sr is wide enough to take in part of the neighbours' states, so its weight in the filled states can be too high.", "These states are calculated without spin–orbit coupling, which would split W 5d.", "The remaining notes are on the crystal's structure and ground state.", "The gap in r²SCAN is typically 20 to 30% too narrow, by our tests."], "values": {"filled_shells": {"Nb 4d": {"electrons_per_atom": 3.0, "centre_eV": -2.71, "lower_mark_eV": -4.0, "upper_mark_eV": -1.3}, "W 5d": {"electrons_per_atom": 3.5, "centre_eV": -3.96, "lower_mark_eV": -5.0, "upper_mark_eV": -2.1}, "N 2p": {"electrons_per_atom": 4.2, "centre_eV": -2.16, "lower_mark_eV": -4.4, "upper_mark_eV": -0.5}}, "shares_within_0.3_eV_of_the_valence_band_top_percent": {"N 2p": 89, "Sr 4d": 7, "Nb 4d": 1, "the rest": 3}, "shares_within_0.3_eV_of_the_conduction_band_bottom_percent": {"Nb 4d": 35, "W 5d": 28, "N 2p": 19, "Sr 4d": 11, "the rest": 7}, "shares_of_the_highest_filled_state_percent": {"N 2p": 93, "Sr 4d": 3, "the rest": 3}, "shares_of_the_lowest_empty_state_percent": {"Nb 4d": 45, "W 5d": 20, "N 2p": 18, "Sr 4d": 12, "the rest": 5}}, "structure": {"cell": {"a": 3.335, "b": 14.776, "c": 11.016}, "sites": [["Sr", "4a", 0, 0.1086, 0], ["Sr", "4a", 0, 0.1392, 0.3519], ["Nb", "4a", 0, 0.219, 0.6348], ["W", "4a", 0, 0.4452, 0.234], ["N", "4a", 0, 0.0349, 0.6513], ["N", "4a", 0, 0.2889, 0.0277], ["N", "4a", 0, 0.3236, 0.2775], ["N", "4a", 0, 0.3397, 0.6684], ["N", "4a", 0, 0.4977, 0.8769]], "relaxed_in": "r²SCAN", "starting_structure": "a calculated one from the Alexandria database"}, "ground_state": {"method": "r²SCAN", "program": "our DFT code", "energy_above_hull_meV_per_atom": 21, "magnetic_order": "none"}, "run_times": {"this_property": ["Our DFT code, r²SCAN single point with density of states, 2 runs (18 atoms, 192 k-points, 1,445-point k-mesh for the density of states): 78 to 85 s each on 16 vCPUs (AMD EPYC).", "Of these, the runs added for the analysis of the shells (methods run: r²SCAN) used 21 vCPU-minutes.", "Of these, the runs added for the analysis of the band edges (methods run: r²SCAN) used 23 vCPU-minutes.", "A calculation may also rest on runs that weren't added for it."]}}